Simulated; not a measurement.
{"formula": "Ag4SbSe", "space_group": "P4/mmm", "property": "electric field gradients and quadrupole couplings", "method": {"name": "r²SCAN", "program": "dft", "known_error": "In our tests on 74 crystals, 83 quadrupole couplings of various elements lay typically 10% from the measured ones, and within 25% four times in five, though small ones can be far off."}, "notes": ["The gradients are for atoms at rest. Vzz is the tensor's principal value of largest size. A coupling is the size of eQVzz/h, for the isotope's tabulated quadrupole moment Q (Stone, IAEA, INDC(NDS)-0833, 2021).", "Spin–orbit coupling is left out, which can move the gradients at and beside Sb. In our tests it moved some heavy elements' by next to nothing, and Bi's in Bi₂Se₃ by over half."], "caution": "Some of these results are doubtful; see the notes after them.", "values": {"sites": {"Ag": {"Vzz_1e21_V_per_m2": 1.56, "asymmetry": 0.53}, "Sb": {"Vzz_1e21_V_per_m2": -8.33, "asymmetry": 0.0, "Vzz_axis": "along c", "isotope": "121Sb", "quadrupole_coupling_size_MHz": 109, "highest_NQR_line_MHz": 32.8}, "Se": {"Vzz_1e21_V_per_m2": 9.16, "asymmetry": 0.0}}}, "structure": {"cell": {"a": 4.247, "c": 7.42}, "sites": [["Ag", "4i", 0, 0.5, 0.2544], ["Sb", "1a", 0, 0, 0], ["Se", "1d", 0.5, 0.5, 0.5]], "relaxed_in": "r²SCAN", "starting_structure": "a calculated one from the Alexandria database"}, "ground_state": {"method": "r²SCAN", "program": "dft", "energy_above_hull_meV_per_atom": 87, "magnetic_order": "none"}, "notes_on_the_results": {"notes": ["By Löwdin's projections, Sb's p orbital along the axis of Vzz holds 1.40 electrons, and the two across it 1.28 each on average. These counts move charge from anions to cations, so they compare only between sites with like neighbours, and to about 0.03 electron. In our tests an imbalance of under 0.2 electron followed the gradient poorly.", "At Ag and Se, a coarser mesh of k-points may change the gradient by up to a quarter, or by 0.04 × 10²¹ V/m² where it is small."]}, "run_times": {"this_property": ["r²SCAN single point with electric field gradients (6 atoms, 3,072 k-points): 11 s on 16 vCPUs (Intel Xeon).", "r²SCAN single point with electric field gradients (6 atoms, 1,440 k-points): 28 s on 4 vCPUs (Intel Xeon).", "r²SCAN single point (6 atoms, 640 k-points): 28 s on 4 vCPUs (Intel Xeon).", "Together these used 6.7 vCPU-minutes."]}}